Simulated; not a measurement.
{"formula": "GaCrWO6", "space_group": "P4_2nm", "property": "lattice thermal conductivity", "of": {"temperature_K": 600}, "method": {"name": "the phonons' Boltzmann equation with three-phonon, four-phonon and isotope scattering but none by spins, and wave-like tunnelling between branches, on forces from r²SCAN+U", "program": "The DFT code, phono3py 4.13 and FourPhonon 1.3, with our own scripts for the force constants", "known_error": "In our test of r²SCAN near 300 K on 44 crystals that are bonded in three dimensions, it lay typically 13% above single crystals' measured values and 50% above polycrystals', and one in ten was off by a factor of 2. None of those was a metal or a magnet, or held hydrogen."}, "notes": ["Cr and W are ordered here on sites with like surroundings, over which a real sample may mix them at random. The conductivity is the ordered model's. Scattering by disorder is left out, so the disordered alloy's may be several times lower, above all where it mixes unlike masses.", "The conductivity is a mean over directions, for the perfect lattice as it is at 0 K, whether or not that survives to this temperature.", "The force constants were fitted to the forces in 40 randomly displaced supercells, with Born charges found by perturbation theory with PBEsol+U, on the crystal as relaxed in that, with a U of 2.8 eV on Cr and 6.2 eV on W.", "The forces are those of the antiferromagnetic state that was calculated, at 0 K. Heat that the spins carry is left out, and so is their scattering of phonons. That scattering would lower the lattice's part, above all where the spins are disordered. In our test at 300 K, MnF₂, MnO and MnTe, and NiO and Fe₂O₃ with a U, came out at 0.7 to 1.4 times their measured conductivities, but Cr₂O₃ at 3.4 times.", "The strongest bonds set the cubic forces' share, which says little of a loosely held atom.", "The carriers' medians are weighted by the heat that each mode carries, and that of the free path needn't be the product of the other two. These medians follow whichever modes still carry the heat, so more scattering can raise them.", "Branches are counted from the lowest at each wavevector.", "The phonons' mesh has 405 wavevectors, and a listed mode's share of the heat is that of all its equivalent wavevectors together. The modes nearest Γ also stand for the longer waves that the mesh misses, so their shares, and those of the lowest frequencies, depend on the mesh.", "Tunnelling between branches is in the conductivity, and is left out of the shares of the heat and of the medians.", "The heat capacity and the diffusivity too are the vibrations' alone.", "Wavevectors q are in the reciprocal axes of the conventional cell.", "The values leave out spin–orbit coupling.", "The remaining notes are on the crystal's structure and ground state.", "In our tests on oxides, the gap in r²SCAN with a U missed measured ones by 0.5 eV on average, and was about as often too wide as too narrow.", "r²SCAN+U can choose the wrong magnetic order, or give one to a crystal that really has none."], "structure": {"cell": {"a": 4.581, "c": 8.903}, "sites": [["Ga", "2a", 0, 0, 0], ["Cr", "2a", 0, 0, 0.3296], ["W", "2a", 0, 0, 0.6637], ["O", "4c", 0.1945, 0.1945, 0.8259], ["O", "4c", 0.1959, 0.1959, 0.5044], ["O", "4c", 0.2007, 0.2007, 0.1639]], "relaxed_in": "r²SCAN+U (U = 1 eV on Cr and 3 eV on W)", "starting_structure": "a calculated one from the Alexandria database"}, "values": {"conductivity_W_per_m_K": 5.4, "conductivity_by_axis_W_per_m_K": {"a": 5.6, "b": 5.6, "c": 4.9}, "isotopically_pure_conductivity_W_per_m_K": 5.4, "conductivity_in_100_nm_grains_W_per_m_K": 4.0, "conductivity_by_axis_within_one_100_nm_grain_W_per_m_K": {"a": 4.2, "b": 4.2, "c": 3.4}, "frequency_below_which_heat_is_carried_in_100_nm_grains_cm-1": {"50%": 90, "90%": 272}, "percent_of_heat_by_the_lowest_three_branches_in_100_nm_grains": 58, "lattice_thermal_diffusivity_mm2_per_s": 1.5, "isochoric_heat_capacity_MJ_per_m3_K": 3.64, "heat_carriers": {"median_free_path_nm": 29, "median_speed_km_per_s": 3.7, "median_lifetime_ps": 7.0, "percent_of_heat_capacity_that_carries_half_the_heat": 0.48}, "frequency_below_which_heat_is_carried_cm-1": {"50%": 66, "90%": 218}, "percent_of_heat_by_frequency_cm-1": {"0 to 50": 25, "50 to 100": 41, "100 to 150": 18, "150 to 200": 4, "200 to 250": 3, "250 to 300": 2, "300 to 350": 2, "over 350": 4}, "percent_of_heat_by_branch": {"1": 32, "2": 17, "3": 19, "4": 5, "5": 9, "6": 2, "7 to 54": 15}, "modes_that_carry_the_most_heat": [{"branch": 3, "at": "q = (1/9, 0, 0)", "equivalent_wavevectors": 4, "frequency_cm-1": 53, "speed_km_per_s": 6.4, "lifetime_ps": 17, "percent_of_heat": 6.3}, {"branch": 1, "at": "q = (1/9, 0, 1/5)", "equivalent_wavevectors": 8, "frequency_cm-1": 43, "speed_km_per_s": 3.7, "lifetime_ps": 27, "percent_of_heat": 5.5}, {"branch": 3, "at": "q = (0, 0, 1/5)", "equivalent_wavevectors": 2, "frequency_cm-1": 60, "speed_km_per_s": 7.9, "lifetime_ps": 20, "percent_of_heat": 5.2}, {"branch": 1, "at": "q = (1/9, 0, 0)", "equivalent_wavevectors": 4, "frequency_cm-1": 32, "speed_km_per_s": 3.9, "lifetime_ps": 36, "percent_of_heat": 4.9}, {"branch": 1, "at": "q = (1/9, 1/9, 0)", "equivalent_wavevectors": 4, "frequency_cm-1": 31, "speed_km_per_s": 2.7, "lifetime_ps": 64, "percent_of_heat": 3.5}, {"branch": 1, "at": "q = (2/9, 1/9, 0)", "equivalent_wavevectors": 8, "frequency_cm-1": 63, "speed_km_per_s": 5.4, "lifetime_ps": 8.6, "percent_of_heat": 3.0}, {"branch": 1, "at": "q = (2/9, 1/9, 1/5)", "equivalent_wavevectors": 16, "frequency_cm-1": 65, "speed_km_per_s": 3.7, "lifetime_ps": 8.6, "percent_of_heat": 2.7}, {"branch": 3, "at": "q = (1/9, 0, 1/5)", "equivalent_wavevectors": 8, "frequency_cm-1": 78, "speed_km_per_s": 6.0, "lifetime_ps": 4.9, "percent_of_heat": 2.6}], "heat_capacity_weighted_anharmonic_linewidth_percent_of_frequency": 3.9, "cubic_forces_at_classical_thermal_displacements_percent_of_harmonic": 19, "four_phonon_percent_of_heat_carrying_phonons_scattering": 8, "tunnelling_percent_of_conductivity": 15}, "ground_state": {"method": "r²SCAN+U", "program": "dft", "energy_above_hull_meV_per_atom": 17, "magnetic_order": "antiferromagnetic"}, "notes_on_the_results": {"notes": ["The conductivity would be 7% higher without four-phonon scattering, and unchanged in the relaxation-time approximation.", "Our own correction for the longest sound waves, which phono3py's mesh samples poorly, gives 15% of the conductivity.", "The grains' walls are taken to scatter every phonon. The conductivity in grains includes 0.78 W/(m K) of tunnelling, which was calculated again with the walls' scattering added to the modes' widths. The values by axis within one grain include tunnelling.", "Tunnelling isn't calculated again for the mean values without four-phonon scattering and with one isotope of each element, but is held at 0.78 W/(m K).", "By the fitted force constants, the lowest optical mode at Γ is 81 cm⁻¹, moving the atoms mostly perpendicular to c, with 68% of its kinetic energy on W and 24% on Ga; and the lowest mode of the waves that double the cell, at Z, is 60 cm⁻¹, moving the atoms mostly perpendicular to c, with 58% of its kinetic energy on W, 20% on Ga and 14% on O. A mode can be low because its atoms are heavy, so these shares needn't show which atom is held most loosely.", "A separate calculation of its harmonic spectrum, by frozen waves, found no imaginary mode at its own wavevectors."]}, "run_times": {"this_property": ["Drawing of randomly displaced supercells: 4 s on 4 vCPUs (Intel Xeon).", "r²SCAN+U single point, 44 runs (spin-polarised): from 18 s (144 atoms, 2 k-points) to 3.2 min (180 atoms, 6 k-points) on 16 vCPUs, summing to 35 min.", "PBEsol+U single point (36 atoms, 32 k-points, spin-polarised): 25 s on 4 vCPUs (AMD EPYC).", "PBEsol+U single point (36 atoms, 147 k-points, spin-polarised): 25 s on 16 vCPUs (AMD EPYC).", "PBEsol+U relaxation (36 atoms, 32 k-points, spin-polarised, 5 steps): 16 s on 16 vCPUs (AMD EPYC).", "PBEsol+U single point with band energies, 2 runs (36 atoms, 147 k-points, spin-polarised): 22 s (bands at 10 k-points) and 30 s (bands at 39 k-points) on 16 vCPUs (AMD EPYC).", "PBEsol+U DFPT permittivity and Born charges with their ground state (36 atoms, 36 k-points, further k-points of its own for the field's response, spin-polarised): 57 s on 16 vCPUs (AMD EPYC).", "phono3py and FourPhonon, phonon Boltzmann transport with three-phonon scattering and randomly sampled four-phonon processes, after a fit of force constants to given forces (18 atoms, 405 three-phonon q-points): 5.4 min on 16 vCPUs (AMD EPYC).", "Together these used 12 vCPU-hours."]}}